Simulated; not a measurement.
{"formula": "PrPdSb", "space_group": "P6_3/mmc", "property": "orbital make-up of the electronic states", "method": {"name": "r²SCAN, with Löwdin's projections of the states", "program": "our DFT code", "known_error": "In our tests on 61 crystals, our DFT code and VASP agreed within 0.05 eV on a centre and 1 point on a share nine times in ten, but another choice of orbitals often changes a share by 10 to 60% of itself, and typically moves a centre by 0.1 eV, or by 0.3 for an early metal's d and 0.7 for a metal's p."}, "notes": ["Our DFT code projects the states on free atoms' orbitals, made orthogonal by Löwdin's method, and our own script averages over energy, so counts and shares are approximate.", "A shell's centre is the mean energy of the middle 80% of its filled states, over all its element's atoms, and its marks are the means around their 10% and 90% points. Its count includes its share of the bonds, so a formally empty shell has one too.", "Energies are from the Fermi level, and states are counted down to −12 eV, or −17 for Pr 5d, Sb 5s and Sb 5p. A shell may have gaps between its marks, so its centre is a mean and needn't be a level. Weight in a distant band can pull a mark far out, and the centre too.", "Densities of states are of both spins, and are converged to about 5%, except beside narrow peaks and in dips. Those at the Fermi level are averaged over about 0.1 eV, so beside a steep edge they take in its tail.", "The rest of the states lies in shells that aren't named, such as most elements' outer s, or in no orbital, as between the atoms. Most metals' empty p shells aren't projected on, so their neighbours' counts and shares take in part of that weight.", "The d shell of Pr is wide enough to take in part of the neighbours' states, so its weight in the filled states and at the Fermi level can be too high.", "These states are calculated without spin–orbit coupling, which would split Sb 5p.", "The remaining notes are on the crystal's structure and ground state.", "A real form can lie above another if it is made at high pressure or temperature. DFT can also misrank two forms, as r²SCAN puts rutile above anatase, and hcp Co above bcc.", "Pr is calculated as trivalent, with its 4f electrons held in the core, so their moment and levels are left out. Its PAW file is pslibrary's, regenerated with an added f projector that was set by agreement with VASP.", "The ground state's values with spin–orbit coupling are our DFT code's without it, plus the changes that VASP finds in r²SCAN, since our DFT code can't add it with our PAW files that hold 4f electrons in the core."], "structure": {"cell": {"a": 4.597, "c": 8.149}, "sites": [["Pr", "2a", 0, 0, 0], ["Pd", "2c", "1/3", "2/3", 0.25], ["Sb", "2d", "1/3", "2/3", 0.75]], "relaxed_in": "r²SCAN", "starting_structure": "a calculated one from the Materials Project"}, "values": {"filled_shells": {"Pr 5d": {"electrons_per_atom": 2.1, "centre_eV": -2.86, "lower_mark_eV": null, "upper_mark_eV": -1.0}, "Pd 4d": {"electrons_per_atom": 9.4, "centre_eV": -3.42, "lower_mark_eV": -4.7, "upper_mark_eV": -1.9}, "Sb 5s": {"electrons_per_atom": 1.5, "centre_eV": -10.18, "lower_mark_eV": -10.5, "upper_mark_eV": -7.3}, "Sb 5p": {"electrons_per_atom": 3.8, "centre_eV": -3.23, "lower_mark_eV": -5.2, "upper_mark_eV": -1.2}}, "states_at_the_fermi_level_per_eV_per_atom": 0.33, "mean_states_per_eV_per_atom_in_ranges_from_the_fermi_level": {"−1.5 to 0 eV": 0.47, "−0.3 to 0 eV": 0.1, "0 to 0.3 eV": 1.01, "0 to 1.5 eV": 0.5}, "shares_at_the_fermi_level_percent": {"Pr 5d": 71, "Pd 4d": 9, "Sb 5p": 7, "the rest": 11}, "states_at_the_fermi_level_per_eV_per_atom_of_its_element": {"Pr 5d": 0.72, "Pd 4d": 0.095, "Sb 5s": 0.005, "Sb 5p": 0.073}}, "ground_state": {"method": "r²SCAN", "program": "our DFT code", "energy_above_hull_meV_per_atom": 16, "magnetic_order_without_4f_moments": "none"}, "notes_on_the_results": {"notes": ["Part of Pr 5d lies far down, among the s bands, which pull its lower mark down to −7.2 eV, so that isn't given as a value.", "Within 1.5 eV of the Fermi level the density of states, per eV and atom and averaged over about 0.1 eV, is highest (1.28) at −1.20 eV. It stays above half of that from −1.73 to −1.02 eV, which reaches beyond those 1.5 eV. Within 1.5 eV of the Fermi level it is lowest (0.068) at −0.20 eV.", "The remaining notes are on the crystal's structure and ground state.", "The crystal lies 16 meV per atom above another structure of this formula, one built by analogy with a form of PrPdBi, in space group F-43m."]}, "run_times": {"this_property": ["Our DFT code, r²SCAN single point with density of states (6 atoms, 405 k-points, 2,312-point k-mesh for the density of states): 34 s on 4 vCPUs (AMD EPYC)."]}}